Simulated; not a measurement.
{"formula": "Zr4MnCu3", "space_group": "P4/mmm", "property": "electric field gradients and quadrupole couplings", "method": {"name": "r²SCAN", "program": "dft", "known_error": "In our tests on 74 crystals, none a known magnet or with a U, 83 quadrupole couplings lay typically 10% from the measured ones, but small ones can be far off, and in four salts with nearly degenerate d orbitals Fe's Mössbauer splittings were mostly 1.6 to 3 times too large."}, "notes": ["The gradients are for atoms at rest. Vzz is the tensor's principal value of largest size. A coupling is the size of eQVzz/h, for the isotope's tabulated quadrupole moment Q (Stone, IAEA, INDC(NDS)-0833, 2021). A site's number counts its element's sites in the structure's order.", "The gradients are those of the magnetic state, whose order, uneven filling of the orbitals or slight distortion can give a site a gradient or an asymmetry that the structure's symmetry forbids. Where it makes a site's atoms differ, the largest is given. An NQR line leaves out the hyperfine field of that order, which would split it.", "The remaining notes are on the crystal's structure and ground state.", "r²SCAN can give a metal moments that are too large, or that the real one lacks, and can choose the wrong order."], "caution": "Some of these results are doubtful; see the notes after them.", "values": {"sites": {"Zr1": {"Vzz_1e21_V_per_m2": -0.03}, "Zr2": {"Vzz_1e21_V_per_m2": 0.21, "asymmetry": 0.0, "isotope": "91Zr", "quadrupole_coupling_size_MHz": 0.903, "highest_NQR_line_MHz": 0.271}, "Mn": {"Vzz_1e21_V_per_m2": -0.44, "asymmetry": 0.0, "isotope": "55Mn", "quadrupole_coupling_size_MHz": 3.48, "highest_NQR_line_MHz": 1.04}, "Cu1": {"Vzz_1e21_V_per_m2": -0.34, "asymmetry": 0.0, "Vzz_axis": "along c", "isotope": "63Cu", "quadrupole_coupling_size_MHz": 1.81, "highest_NQR_line_MHz": 0.903}, "Cu2": {"Vzz_1e21_V_per_m2": -0.32, "asymmetry": 0.0, "Vzz_axis": "along c", "isotope": "63Cu", "quadrupole_coupling_size_MHz": 1.7, "highest_NQR_line_MHz": 0.851}}}, "structure": {"cell": {"a": 3.249, "c": 13.451}, "sites": [["Zr", "2g", 0, 0, 0.1321], ["Zr", "2g", 0, 0, 0.3777], ["Mn", "1c", 0.5, 0.5, 0], ["Cu", "1d", 0.5, 0.5, 0.5], ["Cu", "2h", 0.5, 0.5, 0.2556]], "relaxed_in": "r²SCAN", "starting_structure": "a calculated one from the Alexandria database"}, "ground_state": {"method": "r²SCAN", "program": "dft", "energy_above_hull_meV_per_atom": 60, "magnetic_order": "ferrimagnetic"}, "notes_on_the_results": {"notes": ["At Cu1, a coarser mesh of k-points changes the gradient by 10%.", "At Cu2, a coarser mesh of k-points changes the gradient by 5%.", "By Löwdin's projections, Cu1's d orbitals hold 9.65 electrons, and dxy + dx²−y² − (dxz + dyz)/2 − dz² is 0.00, with z along the axis of Vzz; Cu2's d orbitals hold 9.66 electrons, and dxy + dx²−y² − (dxz + dyz)/2 − dz² is 0.00, with z along the axis of Vzz. These counts move charge from anions to cations, so they compare only between sites with like neighbours, and to about 0.03 electron. A positive imbalance makes Vzz more positive, but uneven p orbitals, which aren't counted, often outweigh it.", "At Zr1, Zr2 and Mn, a coarser mesh of k-points may change the gradient by up to a quarter, or by 0.04 × 10²¹ V/m² where it is small.", "At Zr1 the asymmetry comes out as 0.00, and 91Zr's coupling and highest NQR line as 0.138 and 0.042 MHz. Only Vzz is given as a value, and it shows only that the gradient is near zero, since in a metal so small a one may be mostly the k-mesh's noise."]}, "run_times": {"this_property": ["r²SCAN single point with electric field gradients, 2 runs (8 atoms, spin-polarised): 44 s (1,350 k-points) and 70 s (2,704 k-points) on 16 vCPUs (AMD EPYC).", "r²SCAN single point (8 atoms, 676 k-points, spin-polarised): 92 s on 4 vCPUs (AMD EPYC).", "Together these used 37 vCPU-minutes."]}}